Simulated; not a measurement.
{"formula": "MgSe2", "space_group": "Pnnm", "property": "lattice thermal conductivity", "of": {"temperature_K": 600}, "method": {"name": "the phonons' Boltzmann equation with three-phonon, four-phonon and isotope scattering, and wave-like tunnelling between branches, on forces from r²SCAN", "program": "The DFT code, phono3py 4.13 and FourPhonon 1.3, with our own scripts for the force constants", "known_error": "In our tests near 300 K, some in PBEsol, crystals that were too anharmonic for this method or had imaginary modes came out at 0.3 to 4 times the measured value."}, "notes": ["Wavevectors q are in the reciprocal axes of the conventional cell.", "The remaining notes are on the crystal's structure and ground state.", "The gap in r²SCAN is typically 20 to 30% too narrow, by our tests."], "caution": "Some of these results are doubtful; see the notes after them.", "structure": {"cell": {"a": 5.25, "b": 6.49, "c": 4.089}, "sites": [["Mg", "2a", 0, 0, 0], ["Se", "4g", 0.1816, 0.3906, 0]], "relaxed_in": "r²SCAN", "starting_structure": "a calculated one from the Alexandria database"}, "values": {"conductivity_W_per_m_K": null}, "ground_state": {"method": "r²SCAN", "program": "dft", "energy_above_hull_meV_per_atom": 40, "magnetic_order": "none"}, "notes_on_the_results": {"notes": ["The conductivity isn't settled, since in displacements as large as thermal motion's at 600 K the cubic forces are 30.2% of the harmonic ones, and we trust force constants of the lattice at rest only up to 30%. Its phonons' widths are on average 4.3% of their frequencies. The fitted force constants give no imaginary phonon.", "The solution itself came to 3.07 W/(m K), as a mean over directions. That and the figures below may be far off, and count as no values. In our tests, crystals that were too anharmonic mostly came out at 0.4 to 0.9 times their measured conductivities, but CuI at 4 times. The force constants were fitted to the forces in 156 randomly displaced supercells, with Born charges found by perturbation theory with r²SCAN.", "By direction, the solution came to 2.84 W/(m K) along a, 2.45 along b and 3.90 along c.", "The heat capacity is 1.75 MJ/(m³ K). In displacements as large as classical thermal motion's, the cubic forces are 30% of the harmonic ones. The strongest bonds set that figure, which says little of a loosely held atom. Over all the modes, most of which carry little heat, the phonons' widths are on average 4.3% of their frequencies, and would be 2.5% without four-phonon scattering. Four-phonon collisions make 22% of the scattering of those that carry the heat.", "Half of the heat is carried by phonons below 62 cm⁻¹, and nine tenths below 107, in a spectrum that reaches 305 and whose widest gap runs from 157 to 202. Half is carried by free paths of over 12 nm, in modes that hold 3.6% of the heat capacity. Half is carried by phonons that are faster than 2.2 km/s, and half by those that live longer than 6.1 ps. These medians follow whichever modes still carry the heat, so more scattering can raise them.", "By frequency, in steps of 20 cm⁻¹ from zero, the shares of the heat are 6, 19, 21, 25, 16, 7 and 3%, with 3% above 140. By branch, counted from the lowest at each wavevector, the first 6 carry 22, 25, 25, 13, 4 and 3%, and the other 12 together 9%.", "These are the 8 modes with the largest shares of the heat on this mesh of 2,145 wavevectors, each with its number of equivalent wavevectors, its frequency, speed and lifetime, and their joint share: branch 3 at q = (1/13, 0, 0), ×2, 25 cm⁻¹, 5.1 km/s, 42 ps, 1.9%; branch 3 at q = (0, 0, 1/15), ×2, 23 cm⁻¹, 4.2 km/s, 43 ps, 1.5%; branch 2 at q = (1/13, 1/11, 1/15), ×8, 23 cm⁻¹, 2.6 km/s, 37 ps, 1.4%; branch 2 at q = (1/13, 0, 1/15), ×4, 20 cm⁻¹, 2.7 km/s, 60 ps, 1.4%; branch 3 at q = (1/13, 1/11, 0), ×4, 34 cm⁻¹, 4.9 km/s, 16 ps, 1.1%; branch 3 at q = (0, 1/11, 1/15), ×4, 30 cm⁻¹, 4.1 km/s, 19 ps, 1.0%; branch 3 at q = (1/13, 1/11, 1/15), ×8, 38 cm⁻¹, 4.4 km/s, 7.5 ps, 0.8%; branch 1 at q = (0, 1/11, 0), ×2, 9 cm⁻¹, 2.0 km/s, 120 ps, 0.8%. The modes nearest Γ also stand for the longer waves that the mesh misses, so their shares, and those of the lowest frequencies, depend on the mesh. The four-phonon rates are sampled at random, so the lifetime and share of a mode that is scattered mostly that way can be far off.", "It would be 32% higher without four-phonon scattering, 2% higher with one isotope of each element, and 3% lower by relaxation times, which treat every collision as resisting the flow. Tunnelling between modes gives 5% of it, or 0.15 W/(m K), which is left out of the shares of the heat above. Our own correction for the longest sound waves, which phono3py's mesh samples poorly, gives 6% of the conductivity. In grains of 100 nm, whose walls scatter every phonon, it is 2.52 W/(m K), or 82% as much. That includes 0.15 W/(m K) of tunnelling, which was calculated again with the walls' scattering added to the modes' widths. Of the heat in those grains, tunnelling aside, half is carried below 67 cm⁻¹ and nine tenths below 113, and the lowest three branches carry 67%. With tunnelling, the conductivity within such a grain is 2.27 W/(m K) along a, 2.00 along b and 3.28 along c. Tunnelling isn't calculated again for the mean values without four-phonon scattering and with one isotope of each element, but is held at 0.15 W/(m K).", "By the fitted force constants, the lowest optical mode at Γ is 56 cm⁻¹, moving the atoms mostly along c, with 86% of its kinetic energy on Se and 14% on Mg; and the lowest mode of the waves that double the cell, at q = (1/2, 0, 0), is 35 cm⁻¹, moving the atoms mostly along c, with 82% of its kinetic energy on Se and 18% on Mg. Under 40 cm⁻¹ the fit can be off by tens of cm⁻¹, and can hide a weak instability. A mode can be low because its atoms are heavy, so these shares needn't show which atom is held most loosely.", "At 600 K its phonons are strongly damped. Heat then also shifts their frequencies, which is left out, and can change the value by a third or more.", "A separate calculation of its harmonic spectrum, by frozen waves, found no imaginary mode at its own wavevectors.", "The remaining notes are on the crystal's structure and ground state.", "The crystal lies 40 meV per atom above another structure of this formula, one from the Materials Project in space group Pa-3."]}, "run_times": {"this_property": ["Drawing of randomly displaced supercells: 1 s on 4 vCPUs (AMD EPYC).", "r²SCAN single point, 148 runs: from 8 s (18 atoms, 16 k-points) to 52 s (30 atoms, 12 k-points) on 4 vCPUs, summing to 50 min.", "r²SCAN single point, 12 runs: from 7 s (30 atoms, 16 k-points) to 23 s (30 atoms, 3×3×3 k-mesh) on 16 vCPUs, summing to 2.7 min.", "r²SCAN DFPT permittivity and Born charges with their ground state (6 atoms, 120 k-points, further k-points of its own for the field's response): 13 s on 16 vCPUs (Intel Xeon).", "phono3py and FourPhonon, phonon Boltzmann transport with three-phonon scattering and randomly sampled four-phonon processes, after a fit of force constants to given forces (6 atoms, 2,145 three-phonon q-points): 3.4 min on 16 vCPUs (Intel Xeon).", "Together these used 5.0 vCPU-hours."]}}